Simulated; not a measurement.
{"formula": "Nd3Ga3Ge2O10S3", "space_group": "P-62c", "property": "the gap in a hybrid whose exact exchange follows the crystal's screening at every distance", "method": {"name": "a range-separated dielectric-dependent hybrid, starting from the crystal as relaxed in r²SCAN", "program": "dft", "run_in": "DD-RSH-CAM", "in_general": "DD-RSH-CAM (Chen et al., 2018, Phys. Rev. Materials 2, 073803) has full exact exchange at short range, and at long range a share 1/ε∞, by r²SCAN. Elements beyond Ni bring spin–orbit coupling, except beside some lanthanides. Zero-point motion is omitted. On 37 semiconductors without O or Cu, at measured cells, its mean error was 0.16 eV, and plain HSE06's 0.22. Many oxides' gaps are 0.5 to 1 eV too wide. The DFT code gives the permittivity, the screening and the levels. Our own scripts fit the range, and find the band edges, taking levels between the k-mesh's points from a like hybrid of shorter range.", "caveats": ["The starting structure is from Yan et al., Dalton Transactions, 2025, doi:10.1039/d5dt01100k, with one misprinted coordinate corrected.", "Our PAW files hold the 4f electrons of Nd in the core, as those of a trivalent ion, so its 4f moments and levels are left out unless a method treats that shell by name."]}, "notes": ["The DFT code calculated the crystal as relaxed in r²SCAN, with no atom moved, and made its orbitals self-consistent in the dielectric-dependent hybrid DD-RSH-CAM. Here its share of exact exchange falls from 100% at short range to 23.8% at long range, and the rest is PBE's. The share is half way down when two electrons are 0.36 Å apart.", "The 4f electrons of Nd are held in the core, so this is the gap between the other bands, and any 4f level inside it is missed. The hybrid's stated error wasn't measured on such crystals.", "The DFT code can't include spin–orbit coupling with that core."], "structure": {"cell": {"a": 10.06, "c": 7.357}, "sites": [["Nd", "6h", 0.0305, 0.3857, 0.25], ["Ga", "6g", 0.8096, 0, 0], ["Ge", "4f", "1/3", "2/3", 0.0065], ["O", "2c", "1/3", "2/3", 0.25], ["O", "6g", 0.1778, 0, 0], ["O", "12i", 0.159, 0.5034, 0.5371], ["S", "6h", 0.0203, 0.6917, 0.25]], "relaxed_in": "r²SCAN", "starting_structure": "a measured one, from a paper's table"}, "values": {"band_gap_by_DD-RSH-CAM_in_eV": 5.65, "excess_of_the_least_direct_gap_over_the_band_gap_by_DD-RSH-CAM_in_eV": null, "electronic_permittivity_by_r²SCAN": 4.2, "inverse_range_of_the_screening_in_Å⁻¹": 1.33}, "notes_on_the_results": {"notes": ["The share at long range is the inverse of the electronic permittivity, which by perturbation theory in r²SCAN is 4.20, the mean of the principal values 4.05, 4.05 and 4.49.", "The inverse range, μ = 1.33 Å⁻¹, is fitted to the screening, as calculated at 1492 wavevectors in the random-phase approximation on r²SCAN's bands.", "Band gap in DD-RSH-CAM, without spin–orbit coupling: 5.65 eV. Whether it is direct is left open, since the calculated cell is nearly 2 copies of a smaller one, whose bands it folds together."]}, "run_times": {"this_calculation": ["r²SCAN DFPT permittivity and Born charges with their ground state (42 atoms, 3×3×3 k-mesh, 6×6×6 k-mesh for the field's response in a reduced basis): 6.7 min on 16 vCPUs (AMD EPYC).", "RPA@r²SCAN dielectric matrix at one q-point with its ground state (42 atoms, 2 k-points, 2,690 empty bands, 100 eV screening cutoff): 2.4 min on 16 vCPUs (AMD EPYC).", "DD-RSH-CAM single point (42 atoms, 12 k-points): 3.6 min on 16 vCPUs (Intel Xeon).", "DD-RSH-CAM's screened stand-in single point with band energies (42 atoms, 12 k-points, bands at 4 k-points): 4.9 min on 16 vCPUs (AMD EPYC).", "Together these used 4.7 vCPU-hours."]}}